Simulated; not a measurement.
{"property": "how strain changes a hop's barrier", "host": "bcc W", "formula": "W", "defect": "Au on a site of W paired with a vacancy of W", "symbol": "Au_W–v_W", "method": "Plane-wave PAW DFT, in a supercell of 128 sites with 4×4×4 k-points, Methfessel–Paxton smearing of 0.2 eV and the defect's own symmetry, at 0 K and without vibrations, dispersion or spin–orbit coupling. The starts are the lowest form and the highest saddle of the lowest path for long-range travel that a search with elastic bands had found in r²SCAN, without strain and with an older build. That path keeps the vacancy within 4.5 Å of the guest. PBEsol relaxed the atoms to 0.005 eV/Å without strain, and to 0.01 at each strain of the series. The saddle, to twice those forces, came from a minimum-mode search on 2×2×2 k-points that tested its curvature and order once but not its ends, and was mostly followed by relaxations across that mode and our own Newton steps along it. r²SCAN and RPBE each moved the atoms again, without strain. Each method has its own lattice and elastic constants, and its cutoff's middle is 390 eV in PBEsol, 450 eV in r²SCAN and 390 eV in RPBE. Each relaxed cell was searched for lower electronic states of that symmetry. A strained one starts from the unstrained structure and magnetic order, so another form may come lower under strain. Dipoles come from the stress less the perfect supercell's, averaged over the defect's own symmetry.", "known_error": "This kind missed its check against measurements. The main methods missed five measured migration volumes, all small and four of them in metals, by 93% of their mean size on average, and one in its sign. PBEsol came within 15% on average of ten activation volumes of diffusion in Cu, Ag, Au and Al, but those are mostly the vacancy's formation. Five interstitials' anisotropies at rest in bcc metals came within 4% on average, though four were measured only as one range. No compound or saddle's anisotropy was checked. The k-mesh suits the barrier and the migration volume, in which its error mostly cancels, but is coarse for each state's own relaxation volume and dipole. ", "definitions": "Strain and stress are positive in tension. The conventional cell's a lies along x and its b in the plane of x and y, and tensors are listed as xx, yy, zz, yz, xz and xy. The elastic dipole is minus the formation energy's slope in the strain, with the atoms' chemical potentials fixed. The relaxation volume is that energy's slope in the pressure, where 1 Å³ is 6.24 meV/GPa. It's the crystal's change of volume at a fixed number of sites. An atom's listed neighbours are only its nearest, and may leave out bonds that are over about a tenth longer. So these volumes and the series leave out the new site that a vacancy's atom may take elsewhere, which its formation volume and enthalpy would include. The barrier is the saddle's energy over the lowest form's, which needn't lie beside it, and leaves out the defect's formation. The migration dipole is the saddle's less the mean over the lowest form's orientations, and a positive migration volume means that pressure raises the barrier. Under biaxial strain the crystal is a film on the named plane with a free face, and under uniaxial stress a bar along the named direction with free sides, both by linear elasticity. Slopes are for the printed orientation under each equivalent plane or direction. The series takes at each sign the one that lowers the energy most, as if the defect could turn, and does so for the form and the saddle separately, so it gives the easiest copy of this hop, which needn't be enough for long-range travel. The barrier's slopes hold only while a strain splits the lowest form's orientations by less than kT.", "notes": [], "host_crystal": {"space_group": "Im-3m", "a_b_c_Å": {"PBEsol": [3.154, 3.154, 3.154], "r²SCAN": [3.169, 3.169, 3.169], "RPBE": [3.197, 3.197, 3.197]}, "volume_per_atom_Å3": {"PBEsol": 15.69, "r²SCAN": 15.91, "RPBE": 16.34}, "bulk_modulus_GPa": {"PBEsol": 322, "r²SCAN": 319, "RPBE": 293}, "elastic_constants_in_PBEsol_GPa": {"C11": 549, "C12": 209, "C44": 149}}, "lowest_form": {"structure_in_PBEsol": {"point_group_within_0.04_Å": "3m", "in_words": "One Au has 3 W at 2.69 Å and 6 W at 2.87 to 2.90 Å, and lies 0.40 Å from a site of W, which in the perfect crystal has 8 neighbours at a mean 2.73 Å. A site of W, which in the perfect crystal has 8 neighbours at a mean 2.73 Å, is empty, with 1 Au at 2.34 Å and 7 W at 2.68 to 2.71 Å from its middle.", "nearest_atoms_Å": ["Au -0.67 -0.67 0.67", "W 2.21 -0.88 0.88", "W -2.52 0.70 -0.70", "W -0.88 2.21 0.88", "W 0.70 0.70 2.52", "W 0.70 -2.52 -0.70", "W -0.88 -0.88 -2.21", "W 2.23 2.23 -2.23", "W 2.23 -0.90 -2.23", "W 2.23 2.23 0.90", "W -0.90 2.23 -2.23", "W -2.47 -2.47 -0.67", "W 0.67 -2.47 2.47", "W -2.47 0.67 2.47"]}, "Bader_charges_and_volumes_in_PBEsol": "Au -0.92 e and 19.4 Å³", "elastic_dipole_eV": {"PBEsol": [-10.2, -10.2, -10.2, 1.6, 1.6, -1.6], "r²SCAN": [-9.9, -9.9, -9.9, 1.6, 1.6, -1.6], "RPBE": [-8.3, -8.3, -8.3, 1.5, 1.5, -1.5]}, "relaxation_volume_Å3": {"PBEsol": -5.0, "r²SCAN": -5.0, "RPBE": -4.6}}, "saddle": {"structure_in_PBEsol": {"point_group_within_0.04_Å": "m", "in_words": "One Au has 3 W at 2.69 to 2.70 Å and 7 W at 2.86 to 2.98 Å, and lies 0.36 Å from a site of W, which in the perfect crystal has 8 neighbours at a mean 2.73 Å. A site of W, which in the perfect crystal has 8 neighbours at a mean 2.73 Å, is empty, with 1 W at 1.75 Å and 7 W at 2.67 to 2.76 Å from its middle. The host's other largest moves are W by 0.99 Å.", "nearest_atoms_Å": ["Au -1.48 -1.48 -0.10", "W 0.47 0.47 -0.92", "W 3.01 3.01 -1.45", "W 3.01 -0.08 1.64", "W -0.08 3.01 1.64", "W -3.31 -0.07 -1.49", "W -0.09 -0.09 1.75", "W -0.07 -3.31 -1.49", "W 3.04 3.04 1.67", "W 3.06 -0.12 -1.49", "W -0.12 3.06 -1.49", "W -3.25 -3.25 -1.46", "W -0.11 -3.28 1.70", "W -3.28 -0.11 1.70", "W -1.65 -1.65 -3.00", "W 1.48 -1.74 0.13", "W -1.74 1.48 0.13"]}, "Bader_charges_and_volumes_in_PBEsol": "Au -0.96 e and 18.4 Å³", "elastic_dipole_eV": {"PBEsol": [-7.6, -7.6, -9.5, -2.1, -2.1, -3.8], "r²SCAN": [-7.1, -7.1, -8.9, -2.0, -2.0, -4.0], "RPBE": [-5.6, -5.6, -7.4, -2.0, -2.0, -3.6]}, "relaxation_volume_Å3": {"PBEsol": -4.1, "r²SCAN": -3.9, "RPBE": -3.4}}, "hop": {"largest_moves_between_its_ends": "W by (-1.5, -1.5, -1.6) Å", "barrier_eV": {"PBEsol": 1.84, "r²SCAN": 2.01, "RPBE": 1.8}, "migration_dipole_eV": {"PBEsol": [2.6, 2.6, 0.6, -2.1, -2.1, -3.8], "r²SCAN": [2.8, 2.8, 1.0, -2.0, -2.0, -4.0], "RPBE": [2.7, 2.7, 0.9, -2.0, -2.0, -3.6]}, "migration_volume_Å3": {"PBEsol": 1.0, "r²SCAN": 1.1, "RPBE": 1.2}, "slopes_of_the_barrier": {"meV_per_%_of_biaxial_strain": {"(1 1 0)": {"PBEsol": -80, "r²SCAN": -89, "RPBE": -79}, "(1 -1 0)": {"PBEsol": 59, "r²SCAN": 57, "RPBE": 51}, "(1 0 -1), (0 1 -1)": {"PBEsol": 11, "r²SCAN": 5, "RPBE": 5}, "(1 0 1), (0 1 1)": {"PBEsol": -67, "r²SCAN": -68, "RPBE": -66}}, "meV_per_%_of_strain_under_uniaxial_stress": {"[1 0 0], [0 1 0]": {"PBEsol": -17, "r²SCAN": -18, "RPBE": -17}, "[0 0 1]": {"PBEsol": 8, "r²SCAN": 4, "RPBE": 6}}}, "classical_rates_with_an_assumed_prefactor_of_1e13_per_s": {"at_400_°C": {"log10_of_hops_per_s": {"PBEsol": -0.8, "r²SCAN": -2.0, "RPBE": -0.4}, "factor_at_1_GPa_of_pressure": {"PBEsol": 0.9, "r²SCAN": 0.89, "RPBE": 0.88}, "range_of_the_methods_in_decades": 1.6}}}, "agreement_of_the_methods": "Each of the defect's volumes and slopes has 3 methods. Of the 8 that aren't close to zero, they agree on every sign, and their range is a median 12% of the largest size.", "series_in_PBEsol": {"hydrostatic_pressure": {"volume_change_%": [-1.5, 0.0, 1.5], "pressure_GPa": [5.0, 0.0, -4.67], "lowest_form": {"mean_distance_from_Au_to_its_9_nearest_W_Å": [2.806, 2.822, 2.838], "mean_distance_from_an_empty_site_of_W_to_its_neighbours_Å": [2.634, 2.651, 2.668]}, "saddle": {"mean_distance_from_Au_to_its_10_nearest_W_Å": [2.832, 2.846, 2.861], "mean_distance_from_an_empty_site_of_W_to_its_neighbours_Å": [2.575, 2.592, 2.608]}, "barrier_eV": [1.872, 1.844, 1.814]}, "biaxial_strain_on_(1 1 0)_unless_another_is_named": {"strain_%": [-2.0, -1.0, 0.0, 1.0, 2.0], "stress_GPa": [-12.59, -5.97, 0.0, 5.35, 10.14], "volume_change_per_unit_strain": 1.17, "lowest_form": {"plane": ["(1 -1 0)", "(1 -1 0)", null, "(1 1 0)", "(1 1 0)"], "mean_distance_from_Au_to_its_9_nearest_W_Å": [2.805, 2.814, 2.822, 2.838, 2.854], "mean_distance_from_an_empty_site_of_W_to_its_neighbours_Å": [2.624, 2.638, 2.651, 2.664, 2.675]}, "saddle": {"plane": ["(1 -1 0)", "(1 -1 0)", null, "(1 1 0)", "(1 1 0)"], "mean_distance_from_Au_to_its_10_nearest_W_Å": [2.831, 2.838, 2.846, 2.861, 2.876], "mean_distance_from_an_empty_site_of_W_to_its_neighbours_Å": [2.566, 2.579, 2.592, 2.605, 2.62]}, "barrier_eV": [1.752, 1.806, 1.844, 1.791, 1.743]}, "uniaxial_stress_along_[1 0 0]_unless_another_is_named": {"strain_%": [-1.0, 0.0, 1.0], "stress_GPa": [-4.45, 0.0, 4.21], "volume_change_per_unit_strain": 0.45, "lowest_form": {"mean_distance_from_Au_to_its_9_nearest_W_Å": [2.818, 2.822, 2.827], "mean_distance_from_an_empty_site_of_W_to_its_neighbours_Å": [2.646, 2.651, 2.656]}, "saddle": {"direction": ["[0 0 1]", null, "[1 0 0]"], "mean_distance_from_Au_to_its_10_nearest_W_Å": [2.842, 2.846, 2.851], "mean_distance_from_an_empty_site_of_W_to_its_neighbours_Å": [2.586, 2.592, 2.596]}, "barrier_eV": [1.83, 1.844, 1.82]}}, "run_times": ["PBEsol relaxation and search for lower states of the perfect supercell, in the DFT code (128 atoms): 61 s on 32 vCPUs (AMD EPYC).", "PBEsol relaxation and search for lower states, in the DFT code (127 atoms): 377 s on 32 vCPUs (AMD EPYC).", "PBEsol relaxations and searches for lower states under strain of the perfect supercell, in the DFT code, 5 runs (128 atoms): 158 to 628 s each on 32 vCPUs (AMD EPYC).", "PBEsol relaxations and searches for lower states under strain, in the DFT code, 3 runs (127 atoms): 1,737 to 4,006 s each on 32 vCPUs (AMD EPYC, Intel Xeon).", "PBEsol saddle search, in the DFT code (127 atoms): 918 s on 32 vCPUs (Intel Xeon).", "PBEsol saddle search and search for lower states, in the DFT code (127 atoms): 1,753 s on 32 vCPUs (Intel Xeon).", "PBEsol saddle searches and searches for lower states under strain, in the DFT code, 3 runs (127 atoms): 1,684 to 5,400 s each on 32 vCPUs (AMD EPYC, Intel Xeon).", "PBEsol saddle searches and searches for lower states under strain, in the DFT code, in which at least one calculation stopped for want of memory (127 atoms): 1,120 s on 32 vCPUs (AMD EPYC).", "r²SCAN relaxation and search for lower states of the perfect supercell, in the DFT code (128 atoms): 78 s on 32 vCPUs (AMD EPYC).", "r²SCAN relaxation and search for lower states, in the DFT code (127 atoms): 900 s on 32 vCPUs (Intel Xeon).", "r²SCAN saddle search and search for lower states, in the DFT code (127 atoms): 2,130 s on 32 vCPUs (AMD EPYC 9755).", "RPBE relaxation and search for lower states of the perfect supercell, in the DFT code (128 atoms): 65 s on 32 vCPUs (AMD EPYC).", "RPBE relaxation and search for lower states, in the DFT code (127 atoms): 502 s on 32 vCPUs (Intel Xeon).", "RPBE saddle search and search for lower states, in the DFT code (127 atoms): 2,136 s on 32 vCPUs (Intel Xeon)."]}